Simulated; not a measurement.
{"formula": "SrMgPdSn2", "space_group": "P4/nmm", "property": "surface energy and work function", "of": {"face": "(1 0 0)", "termination": "SrMgPdSn2, with SrMgPdSn2 at 2.33 Å beneath it as cut"}, "method": {"name": "r²SCAN on a slab", "program": "dft", "known_error": "In our r²SCAN tests, work functions were 0.2 eV too low on average and up to 0.7 (37 faces of 16 crystals), and five elements' mean surface energies within 21% of measurement; compounds' are untested."}, "notes": ["The surface stress is rough: in our test on one face of a metal, it went from 0.8 to 1.9 N/m with the mesh and the thickness.", "The cut breaks 11.0 Sr–Sn (3.54 to 3.61 Å), 7.3 Sr–Pd (3.56 Å), 3.7 Mg–Mg (3.29 Å), 3.7 Mg–Sn (2.94 Å), 3.7 Pd–Sn (2.71 Å), 3.7 Sn–Sn (3.29 Å) and 3.7 Sr–Mg (3.88 Å) bonds per nm², for the two new faces together.", "The slab is bare and stoichiometric. A learned potential (PET-OMat) chose its cut and starting positions, from which r²SCAN relaxed it. A reconstruction may have been missed, and no other thickness was tried.", "The values leave out spin–orbit coupling."], "values": {"surface_energy_J_per_m2": 0.87, "work_function_eV": 3.86, "tensile_surface_stress_averaged_over_directions_N_per_m": 0.6, "outer_atoms_move_out_from_slab_middle_A": {"Sr": -0.21, "Mg": 0.02, "Pd": -0.19, "Sn": 0.08}}, "structure": {"origin_choice": 2, "cell": {"a": 4.652, "c": 11.728}, "sites": [["Sr", "2c", 0.25, 0.25, 0.2649], ["Mg", "2a", 0.75, 0.25, 0], ["Pd", "2c", 0.25, 0.25, 0.6194], ["Sn", "2b", 0.75, 0.25, 0.5], ["Sn", "2c", 0.25, 0.25, 0.8466]], "relaxed_in": "r²SCAN", "starting_structure": "a calculated one from the Open Quantum Materials Database", "slab": {"atoms": 30, "thickness_A": 14.0, "surface_cell": {"a": 4.65, "b": 11.73, "gamma": 90.0}}}, "ground_state": {"method": "r²SCAN", "program": "dft", "energy_above_hull_meV_per_atom": 8, "magnetic_order": "none"}, "run_times": {"this_property": ["The learned potential PET-OMat, first guess at the structure, which DFT may not use (10 atoms): 11 s on 4 vCPUs (AMD EPYC).", "The learned potential PET-OMat, screening and relaxations of candidate slabs, 4 runs (at most 112 atoms): from 23 s (1 face) to 3.4 min (13 faces) on 16 vCPUs, summing to 5.0 min.", "r²SCAN relaxation in a fixed cell, 4 runs (cell with vacuum): from 12 s (10 atoms, 64 k-points, 4 steps) to 68 s (30 atoms, 32 k-points, 5 steps) on 16 vCPUs, summing to 2.5 min.", "r²SCAN single point, 7 runs: from 12 s (10 atoms, 840 k-points) to 2.0 min (30 atoms, 60 k-points, cell with vacuum) on 16 vCPUs, summing to 6.0 min.", "r²SCAN single point (10 atoms, 144 k-points, cell with vacuum): 33 s on 4 vCPUs (AMD EPYC).", "Together these used 3.6 vCPU-hours.", "These runs were for 4 cuts of its faces together."]}}